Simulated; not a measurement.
{"formula": "Ra2CeTaO6", "space_group": "C2/m", "property": "relaxed structure and formation energy", "method": {"name": "r²SCAN+U (U = 1 eV on Ce)", "program": "dft", "known_error": "On oxides and halides of Ce and uranium in our tests, it missed measured formation enthalpies by 0.04 eV per atom on average."}, "notes": ["The values with spin–orbit coupling rest on a further run, with no atom moved and the spins started along c. All the others leave it out.", "The hull is built from a list of measured and predicted phases of these elements, in the same method. Most of those were relaxed by a learned potential and then loosely by DFT, which in a few left the potential's cell as it was.", "The energies of the metals with a U, and of O₂, F₂ and Cl₂, each have a shift that is fitted to measured formation enthalpies.", "A label such as O1 counts that element's sites, in the structure's order.", "The formation energy is relative to bcc Ra, Ce's fitted energy, bcc Ta and O₂'s fitted energy.", "Nearly all the compounds of Ra from which the hull is built are copies of like elements' compounds, so a missing competing phase is likelier than usual.", "Radium has no stable isotope, so this crystal is radioactive.", "The electrons with a U may settle in several states, and this is the lowest that a search found in this cell. The moment on Ce is the spin alone, without the orbital moment, which opposes the spin and is usually larger.", "The formation energy isn't corrected for spin–orbit coupling.", "In our tests on UO₂, CeO₂ and CeF₃, the gap in r²SCAN+U was about 1 to 3 eV too narrow (against the measured gaps in Chen and Kaltsoyannis, J. Phys. Chem. C 126, 11426, 2022; Lukens et al., Chemical Science, 2023; and Itoh et al., Journal of Luminescence, 2009).", "r²SCAN+U can choose the wrong magnetic order, or give one to a crystal that really has none."], "caution": "Some of these results are doubtful; see the notes after them.", "structure": {"cell": {"a": 10.668, "b": 6.157, "c": 6.174, "beta": 125.32}, "sites": [["Ra", "4i", 0.2497, 0, 0.7492], ["Ce", "2a", 0, 0, 0], ["Ta", "2d", 0, 0.5, 0.5], ["O", "4i", 0.2709, 0, 0.2422], ["O", "8j", 0.0146, 0.2702, 0.286]], "relaxed_in": "r²SCAN+U (U = 1 eV on Ce)", "before_relaxation": {"source": "a guess, made by putting other elements into another crystal's structure, with its cell estimated from like compounds, by learned potentials and a fit to DFT's volumes", "space_group": "C2/m", "cell": {"a": 10.653, "b": 6.154, "c": 6.186, "beta": 125.23}, "sites": [["Ra", "4i", 0.2486, 0, 0.7427], ["Ce", "2a", 0, 0, 0], ["Ta", "2d", 0, 0.5, 0.5], ["O", "4i", 0.2722, 0, 0.2064], ["O", "8j", 0.0354, 0.2683, 0.3081]]}}, "values": {"formation_energy_eV_per_atom": -3.429, "energy_above_hull_meV_per_atom": 0, "band_gap_eV": 0.99, "gap_is_direct": true, "least_direct_gap_eV": 0.99, "density_g_per_cm3": 8.72, "volume_Å3_per_atom": 16.54, "magnetic_order": "ferromagnetic", "kind_of_order_is_decided_in_this_method": false, "net_moment_μB_per_formula_unit": 1.0, "band_gap_with_spin_orbit_eV": 0.94, "dimensions_of_bonding": 3, "is_polar": false, "nearest_neighbours_Å": {"Ta–O": 2.0, "Ce–O": 2.36, "Ra–O": 2.92}, "neighbours": {"Ra": "12 O at 2.92 to 3.27 Å [RaO₁₂ cuboctahedron]", "Ce": "6 O at 2.36 Å [CeO₆ octahedron]", "Ta": "6 O at 2.00 Å [TaO₆ octahedron]", "O1": "1 Ta at 2.00 Å, 1 Ce at 2.36 Å and 4 Ra (1 at 2.92, 2 at 3.09 and 1 at 3.27 Å)", "O2": "1 Ta at 2.00 Å, 1 Ce at 2.36 Å and 4 Ra at 2.99 to 3.18 Å"}, "shortest_distances_of_other_pairs_Å": {"Ra–Ta": 3.77, "Ra–Ce": 3.77}, "lowest_mixture_of_other_formulas": [{"formula": "Ra4Ta2O9", "space_group": "P6_3/m", "share_of_atoms": 0.75, "formation_energy_eV_per_atom": -3.226, "structure_is_by_analogy": true}, {"formula": "Ce2O3", "space_group": "Ia-3", "share_of_atoms": 0.25, "formation_energy_eV_per_atom": -3.795, "structure_is_from": "the Materials Project"}], "energy_above_that_mixture_meV_per_atom": -61}, "notes_on_the_results": {"notes": ["DFT reaches this structure both by itself and after a learned potential has taken the relaxation's first steps. No distortion of lower symmetry was looked for, except any that an order of spins or orbitals brings, so the crystal may be unstable against one.", "Another state ties with parallel spins, which are shown by convention.", "The lowest orders that were compared lie within 1 meV per magnetic atom of each other, so in this method the crystal would order only below about 10 K, if at all, unless other pairs of spins couple more strongly.", "Through its 12 O, Ra shares faces with 6 Ra, 4 Ce and 4 Ta, and corners with 12 Ra. Through its 6 O, Ce shares faces with 8 Ra, and corners with 6 Ta. Through its 6 O, Ta shares faces with 8 Ra, and corners with 6 Ce.", "Another structure of this formula, one built by analogy with a form of Ba₂GdTaO₆, in space group I4/m, is level with the crystal, and has nearly the same volume.", "The magnetic order is undecided, since the lowest states are too close to rank with confidence.", "Occupations of the f shells' natural orbitals, out of 1 for each spin, with U = 1 eV on Ce: Ce, majority 0.99, 0.04 × 3, 0.01 × 3 and minority 0.03 × 3, 0.01 × 3, 0.00.", "The band gap is direct, at the zone-boundary point k = (1, 0, 0). Both edges of the gap belong to the majority spin. The valence bands are as high at a point near k = (0.99, 0.46, −0.5), to within 0.01 eV. Here k is in the reciprocal axes of the conventional cell."]}, "run_times": {"relaxation_and_ground_state": ["The learned potential PET-MAD, first guess at the structure, which DFT may not use (10 atoms): 9 s on 4 vCPUs (AMD EPYC).", "r²SCAN+U single point, 12 runs: from 15 s (10 atoms, 3×3×3 k-mesh, spin-polarised, light settings) to 51 s (10 atoms, 60 k-points, spin-polarised) on 4 vCPUs (Intel Xeon), summing to 6.6 min.", "r²SCAN+U single point, 3 runs (spin-polarised): from 10 s (20 atoms, 32 k-points, light settings) to 17 s (10 atoms, 6×6×6 k-mesh) on 16 vCPUs, summing to 42 s.", "r²SCAN+U search for the lowest filling of the orbitals, 3 runs (10 atoms, 16 k-points, spin-polarised, light settings): 15 to 17 s each on 4 vCPUs (Intel Xeon), summing to 49 s.", "r²SCAN+U relaxation, 4 runs (spin-polarised): from 21 s (10 atoms, 60 k-points, 2 steps) to 2.5 min (20 atoms, 108 k-points, 2 steps) on 16 vCPUs (Intel Xeon), summing to 5.6 min.", "r²SCAN+U single point with band energies, 2 runs (10 atoms, 6×6×6 k-mesh, spin-polarised): 22 s (bands at 55 k-points) and 43 s (bands at 240 k-points) on 16 vCPUs (Intel Xeon).", "r²SCAN+U single point with band energies (10 atoms, 4×4×4 k-mesh, bands at 16 k-points, spin-polarised): 53 s on 4 vCPUs (Intel Xeon).", "r²SCAN+U+SOC single point with band energies (10 atoms, 4×4×4 k-mesh, bands at 16 k-points): 52 s on 16 vCPUs (AMD EPYC).", "Together these used 2.8 vCPU-hours."]}}